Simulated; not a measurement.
{"property": "adsorption energy", "adsorbate": "SiH3(NiPr2)", "adsorbate_name": "(diisopropylamino)silane", "adsorbate_formula": "C6H17NSi", "surface": "TiN(111), with a full layer of O in the places of the next N", "series": ["Adsorption of the monoaminosilanes on TiN(111), with a full layer of O in the places of the next N, changing the amino group", "Adsorption of SiH3(NiPr2) on TiN(111), changing how the surface is ended"], "definition": "The energy of the slab with one adsorbate, less those of the relaxed clean slab and the free adsorbate, so that a negative one means binding. It has no zero-point, thermal or spin–orbit term.", "method": "Plane-wave PAW DFT, with a dipole correction and Gaussian smearing of 0.2 eV, extrapolated to none. r²SCAN+rVV10 relaxed the slabs at a cutoff of 570 eV with a shifted 2×2 mesh, and their energies are single points with a shifted 3×3 mesh. rev-vdW-DF2 and vdW-DF2 each relaxed the lowest structure and its references again, with no search of its own (so a looser form may be lower in it) and with the slab scaled to its own lattice, at 510 eV (570 for vdW-DF2). The free adsorbate is in a box, at Γ with 0.01 eV of smearing, relaxed from a conformer that the learned potential OrbMol chose. The DFT code's cutoffs are the middle of a smooth edge, and its single points have its search for lower electronic states. The slab's runs have no spin.", "slab": "The slab was cut from the bulk crystal, with 7 atomic layers, of which 4 are Ti. The lowest 3 are held at the bulk's places. A held layer of O covers its back. Its cell has 48 Ti, 36 N and 24 O, and one adsorbate on one side, which is 1.08 per nm².", "search": "The learned potential PET-MAD with D3 and another learned potential proposed poses from 240 starts and 48 further moves. DFT took a few steps in 10 trials, and went on to relax 4. The search was for the whole molecule, and didn't look for its reactions, whose products may lie much lower. Starts were put in contact, so a barrier may lie between the gas and a structure here.", "known_errors": "This sort of face wasn't checked against measurements. On others r²SCAN+rVV10 mostly bound small adsorbates too strongly, with mean errors of 23% for atoms, radicals and CO on bare metals, 31% for other molecules there and 41% on bare conducting compounds. Against the RPA on its own structures, on Cu, Ru, Mo and TiN, r²SCAN+rVV10 bound molecules more strongly by 0.42 eV on average (44%, in 38 cases), and atoms and radicals by 0.45 eV (12%, in 17). rev-vdW-DF2 did so by 21% and 13%. In 70 random cases, two searches that were at least as thorough as this one differed by over 0.05 eV in five (by up to 1.2 eV, or about 50%), and in a sixth only one of them found a minimum with the molecule whole. So a lower structure is missed in a few per cent or more. In 25 cases, 1.3 to 2 times the area moved the energy by 0.02 eV on average (1%), and 0.19 at most. On ten metallic faces two more held layers moved CO's and O's energies by 0.06 eV on average (2%), and by 0.13 at most.", "notes": ["The full, ordered layer is an idealised ending."], "adsorption_energy_eV": {"r²SCAN+rVV10": -0.87, "rev-vdW-DF2": -0.73, "vdW-DF2": -1.21}, "agreement": "The 3 functionals agree on the sign. They span 0.48 eV, or 55% of r²SCAN+rVV10's value.", "lower_product_from_another_start": {"about": "So in r²SCAN+rVV10 the whole adsorbate is at best metastable. The barrier to this wasn't calculated and may be high, and other products may lie lower.", "binding": "Its Si is bonded to 1 O of the surface. It has rearranged. Within the adsorbate 1 Si–H bond opened and 1 N–H bond formed.", "energy_from_the_same_zero_eV": {"r²SCAN+rVV10": -1.91, "rev-vdW-DF2": -1.9, "vdW-DF2": -1.39}}, "in_r²SCAN+rVV10": {"geometry": {"about": "A bond here is a distance within 0.4 Å of the sum of two covalent radii, or 0.3 Å with H.", "binding": "Its N is bonded to 1 Ti of the surface. Within the slab 3 Ti–N bonds opened.", "bonds_to_the_surface": {"adsorbate N (which had bonds to 2 C and 1 Si) to surface Ti (which had 3 N and 3 O among its neighbours)": {"ang": [2.16], "bond_index_ICOBI": [0.49]}}, "height_of_its_lowest_N_over_the_outermost_O_ang": 2.7, "its_most_changed_bonds_free_and_adsorbed_ang": {"Si–N": [[1.715, 1.832]], "C–N": [[1.469, 1.547], [1.471, 1.523]], "Si–H": [[1.485, 1.472], [1.484, 1.472], [1.495, 1.485]]}, "angles_free_and_adsorbed_deg": {"at its bonded N": [[117.0, 118.6, 122.6], [107.1, 113.8, 114.0]]}, "largest_move_in_the_slab_but_for_H_ang": {"Ti": 1.56}, "shortest_distance_to_its_periodic_images_ang": 4.32}, "parts_of_the_energy_eV": {"straining_the_slab": 1.51, "straining_the_adsorbate": 0.58, "between_its_periodic_images_without_the_slab": -0.02, "joining_the_two_in_those_shapes": -2.94}, "rVV10's_term_within_the_whole_eV": -0.54, "bader_charges_e": {"net_on_the_adsorbate's_atoms": 0.18, "at_its_closest_bonds_before_and_after": {"adsorbate N (which had bonds to 2 C and 1 Si)": [-1.54, -1.46], "surface Ti (which had 3 N and 3 O among its neighbours)": [2.09, 2.17]}}, "dipole_of_the_free_adsorbate_debye": 1.41, "work_function_clean_and_covered_eV": [5.64, 3.04], "d_band_centre_of_the_clean_site_from_the_fermi_level_eV": {"Ti": 0.69}, "other_relaxed_structures": [{"binding": "Its N is bonded to 1 Ti of the surface. Within the slab 3 Ti–N bonds opened.", "closest_bonds": ["adsorbate N (which had bonds to 2 C and 1 Si) to surface Ti (which had 3 N and 3 O among its neighbours), 2.22 Å"], "energy_from_the_same_zero_eV": -0.72}, {"binding": "No atom of it is within bonding distance of the surface, and it has no ordinary hydrogen bond.", "energy_from_the_same_zero_eV": -0.65}], "structure": {"about": "In Å, from the slab's nearest atom, with z along the outward normal.", "cell_ang": [[10.347, 0.0, 0.0], [-5.174, 8.961, 0.0], [0.0, 0.0, 30.0]], "adsorbate": ["Si -0.33 -2.07 2.31", "H -0.18 -2.37 3.76", "H 0.84 -2.57 1.57", "H -1.61 -2.61 1.82", "C -2.09 1.69 2.37", "C -1.84 0.19 2.39", "C -2.37 -0.38 3.71", "N -0.38 -0.25 2.11", "C 0.66 0.49 2.94", "C 1.93 -0.33 3.11", "C 1.05 1.83 2.31", "H -1.64 2.18 3.24", "H -1.75 2.18 1.46", "H -3.16 1.84 2.43", "H -2.41 -0.25 1.57", "H -1.78 -0.03 4.56", "H -2.40 -1.47 3.73", "H -3.39 -0.02 3.84", "H 0.20 0.66 3.92", "H 2.39 -0.56 2.15", "H 1.78 -1.25 3.67", "H 2.65 0.28 3.67", "H 0.21 2.46 2.03", "H 1.66 2.38 3.02", "H 1.68 1.68 1.43"], "nearest_atoms_of_the_slab": ["Ti 0.00 0.00 0.00", "O -0.85 1.51 -0.49", "O 1.74 -3.00 -0.62", "O -3.43 -0.01 -0.61", "O 1.74 2.99 -0.62", "O 1.75 -0.01 -0.45", "O -0.85 -1.51 -0.50", "O -3.43 2.99 -0.63", "O -3.44 -3.01 -0.62", "O -0.85 -4.50 -0.62", "Ti 2.57 1.49 -1.65", "O -0.85 4.47 -0.62", "Ti -2.56 1.46 -1.66", "O 4.33 1.49 -0.62", "Ti 0.04 -2.97 -1.67", "Ti -2.56 -1.46 -1.66", "O 4.33 -1.50 -0.62", "Ti 0.04 2.96 -1.66", "Ti 2.56 -1.50 -1.65", "Ti -2.56 4.49 -1.49", "N 0.90 1.53 -2.84", "N -1.76 -0.01 -2.84", "N 0.90 -1.54 -2.84"]}}, "as_the_other_functionals_relaxed_it": {"rev-vdW-DF2": {"lattice_longer_by_percent": 0.1, "bond_from_its_N_to_Ti_ang": 2.17}, "vdW-DF2": {"lattice_longer_by_percent": 2.5, "bond_from_its_N_to_Ti_ang": 2.23}}, "orbital_levels_from_the_vacuum_eV": {"about": "An empty level within 1.2 eV of the vacuum is left out.", "r²SCAN+rVV10": {"free_adsorbate": {"highest_filled": -5.15}}}, "runs_below": "They are those on the slab with its adsorbate, and any that ran out of memory. The references' had like inputs, and are left out with their warnings. The first steps were stopped after six on purpose, which the DFT code can call a failure.", "run_times": ["relaxations with a learned potential, and not DFT (133 atoms): 41 s on one shared H100.", "search for poses with the learned potential PET-MAD-S 1.6.0 and D3 (133 atoms): 1,348 s on 16 vCPUs (Intel Xeon).", "r²SCAN+rVV10 first steps from several poses in the DFT code, 3 runs (133 atoms): 702 to 930 s each on 8 vCPUs (AMD EPYC, Intel Xeon).", "r²SCAN+rVV10 relaxation, 4 runs (133 atoms): 156 to 595 s each on 8 vCPUs (Intel Xeon).", "run in the DFT code that needed more memory, 2 runs: 558 to 2,309 s each on 8 vCPUs (AMD EPYC, Intel Xeon).", "r²SCAN+rVV10 single point (133 atoms): 566 s on 16 vCPUs (Intel Xeon).", "r²SCAN+rVV10 single point, 3 runs (133 atoms): 368 to 439 s each on 8 vCPUs (AMD EPYC).", "rev-vdW-DF2 relaxation, 2 runs (133 atoms): 474 to 845 s each on 8 vCPUs (AMD EPYC, Intel Xeon).", "rev-vdW-DF2 single point, 2 runs (133 atoms): 210 to 395 s each on 8 vCPUs (Intel Xeon).", "vdW-DF2 relaxation, 2 runs (133 atoms): 463 to 637 s each on 8 vCPUs (AMD EPYC).", "vdW-DF2 single point, 2 runs (133 atoms): 351 to 597 s each on 8 vCPUs (Intel Xeon)."]}